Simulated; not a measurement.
{"material": "amorphous HfAl₂O₅", "defect": "electrons trapped by the film itself, singly and as a closed-shell pair", "method": "These results are calculated by density functional theory, in the hybrid HSE06 unless a key names another functional. The film is modelled by 6 periodic cells, with no surface, which were chosen from 8 for a low energy and a wide gap. First the learned potential PET-MAD-S 1.6 quenched them from the melt at about 70 K/ps, with springs to keep hot anions from pairing. r²SCAN then aged each by keeping whichever of over 100 local disturbances lowered it, and r²SCAN+rVV10 relaxed it to zero stress. Plain r²SCAN then relaxed its atoms once more. Each site is one cell, with the deepest trap that was found in it at each charge. A pair can lie elsewhere than a single carrier, or switch several bonds, so U needn't be one trap's. Our plane-wave PAW DFT code relaxed each charge at fixed volume and spin, first in r²SCAN (500 eV) from distorted starts and from the neighbouring charges' structures, and then in HSE06 (450 eV) from the best of those, at the k-point (¼, ¼, ¼), with Γ too for the band edges. Spin–orbit coupling and zero-point motion are left out. Charged cells have Kumagai and Oba's correction, and vertical levels that of Gake et al., both in our own code, with the film's dielectric constants from perturbation theory in r²SCAN, at Γ in one to three of its cells.", "known_error": "In our tests, mostly on vacancies, H and main-group guests in oxides and nitrides, a site's thermodynamic level in HSE06 moved by 0.05 eV in VASP at the same structures (root mean square), by 0.2 in a cell four times as large, and by 0.2 with 60% more starts, which moved a mean of six sites by 0.1. Most hardly moved, and a few by 1 eV or more. Those starts moved HSE06's vertical levels by 0.4 eV, and formation energies in both HSE06 and r²SCAN by 0.2, apart from two sites in Si₃N₄. Where we compared them, HSE06's gaps of such cells lay from about 1.5 eV under measured ones (SiO₂ and AlN) to about 1 over (Nb₂O₅), so whether a level near an edge is in a real film's gap isn't settled.", "check_against_measurements": "In HSE06, eleven vertical levels in amorphous oxides were 0.9 eV from measured absorption, photoemission and detrapping energies (root mean square), which misses our bar of 0.6, though an absorption also has the attraction that these leave out. The error in a change was 1.2 eV, against 2.1 for predicting none. HSE06's thermodynamic levels in two silicate glasses failed against redox potentials in melts: under 80% of pairs were in order, and changes were worse than predicting none. A melt compensates each charge and these cells don't, and the errors follow the defect's charge, by about 1 eV for each unit.", "definitions": "A level is the Fermi level at which two relaxed charges are equal in energy, whatever barrier lies between them. A vertical level keeps the atoms of its first charge, and has no attraction between electron and hole. Each method's edges are its own highest filled and lowest empty levels of the same cell with nothing added. They can be tail states, and they and the film's own traps can lie on the miscoordinated atoms that a fast quench leaves. U is the level at which a charge gains an electron less that at which it loses one. A carrier counts as spread if under about half of it lies in a sphere of 15 atoms' volume. So small a cell can't hold a shallow, hydrogen-like state. A state with no unpaired electron is spin-restricted. Each method has its own state of each charge, which is the lowest that it found, except that one with a spread carrier has to be 0.7 eV lower to count. Charges that weren't tried can be lower, as the film itself can trap further carriers. A bond is any contact within 0.45 Å of the covalent radii's sum that no third atom bridges at over 80°. An atom's spin or share is that in its Voronoi cell.", "charges_tried": ["0", "−1", "−2"], "site": "6 of 6", "the_host_cells_atoms_by_number_of_bonds_in_r2scan": {"Al": {"4": 12, "5": 16}, "Hf": {"5": 1, "6": 6, "7": 6, "8": 1}, "O": {"2": 1, "3": 59, "4": 10}}, "structure_before_relaxing_made_from_the_r2scan_host": {"lattice_angstrom": [[10.791, 0.1, -0.042], [0.098, 10.955, 0.252], [-0.041, 0.252, 10.757]], "positions_angstrom": {"Al1": [6.26, 1.24, 0.0], "Al2": [2.2, 8.17, 2.0], "Al3": [8.25, 2.68, 8.55], "Al4": [1.73, 4.39, 8.65], "Al5": [5.03, 7.85, 1.93], "Al6": [6.22, 3.87, 6.17], "Al7": [8.32, 8.06, 10.44], "Al8": [5.21, 2.36, 2.54], "Al9": [2.79, 6.66, 9.93], "Al10": [5.79, 10.55, 2.61], "Al11": [7.37, 8.32, 4.0], "Al12": [9.44, 3.88, 0.47], "Al13": [7.8, 1.38, 5.52], "Al14": [8.97, 5.98, 2.09], "Al15": [10.79, 7.15, 8.44], "Al16": [3.87, 10.4, 11.01], "Al17": [1.21, 5.73, 1.28], "Al18": [8.58, 11.52, 2.58], "Al19": [5.78, 8.23, 9.68], "Al20": [8.44, 5.61, 4.8], "Al21": [10.71, 4.69, 6.47], "Al22": [3.26, 4.06, 3.18], "Al23": [4.01, 8.1, 4.74], "Al24": [6.09, 8.08, 6.47], "Al25": [4.8, 5.66, 8.22], "Al26": [1.66, 9.48, 9.8], "Al27": [0.92, 7.46, 5.62], "Al28": [5.47, 5.59, 3.84], "Hf29": [10.23, 8.89, 2.64], "Hf30": [9.37, 9.44, 5.95], "Hf31": [7.17, 10.64, 8.34], "Hf32": [10.33, 0.57, 7.71], "Hf33": [10.05, 2.88, 3.55], "Hf34": [2.32, 0.38, 2.7], "Hf35": [3.43, 1.25, 8.37], "Hf36": [2.83, 5.14, 5.9], "Hf37": [5.97, 4.76, 0.58], "Hf38": [10.67, 1.09, 0.13], "Hf39": [4.91, 0.54, 5.57], "Hf40": [1.71, 1.91, 5.59], "Hf41": [2.41, 3.09, 0.57], "Hf42": [7.77, 5.65, 8.47], "O43": [0.86, 5.72, 5.5], "O44": [2.72, 6.77, 0.94], "O45": [7.21, 1.45, 9.35], "O46": [5.57, 7.2, 4.8], "O47": [9.09, 5.53, 6.43], "O48": [10.81, 8.14, 6.98], "O49": [5.6, 0.9, 3.52], "O50": [2.68, 7.49, 5.71], "O51": [5.9, 4.79, 9.34], "O52": [7.29, 10.73, 6.12], "O53": [8.58, 4.13, 9.64], "O54": [1.34, 9.62, 2.91], "O55": [8.56, 1.6, 7.09], "O56": [5.67, 6.25, 2.12], "O57": [6.11, 2.66, 1.03], "O58": [10.48, 11.08, 5.95], "O59": [9.45, 4.78, 3.56], "O60": [13.15, 9.38, 0.61], "O61": [-0.23, 8.3, 4.61], "O62": [5.24, 0.49, 7.6], "O63": [3.12, 10.33, 9.27], "O64": [6.23, 6.52, 7.42], "O65": [3.43, 2.3, 2.33], "O66": [1.74, 5.21, 10.32], "O67": [4.63, 0.95, 10.21], "O68": [6.18, 8.89, 2.85], "O69": [10.48, 3.11, 5.49], "O70": [4.88, 9.38, 5.66], "O71": [2.99, 0.43, 4.6], "O72": [7.94, 4.74, 1.31], "O73": [0.72, 7.22, 2.28], "O74": [6.04, 8.93, 8.05], "O75": [3.65, 8.19, 3.02], "O76": [0.9, 1.64, 3.52], "O77": [6.84, 4.92, 4.86], "O78": [8.54, 1.55, 3.9], "O79": [2.66, 2.94, 9.29], "O80": [6.27, 2.23, 5.59], "O81": [9.27, 2.2, 1.54], "O82": [0.21, 5.32, 8.19], "O83": [8.55, 9.76, 3.69], "O84": [9.18, 7.19, 9.13], "O85": [7.08, 11.22, 1.61], "O86": [5.12, 3.91, 3.25], "O87": [10.29, 5.37, 1.04], "O88": [3.62, 1.88, 6.47], "O89": [7.38, 3.86, 7.48], "O90": [9.89, 10.69, 1.68], "O91": [5.02, 8.71, 0.38], "O92": [1.57, 3.71, 6.96], "O93": [3.66, 5.63, 4.08], "O94": [1.4, 7.78, 9.37], "O95": [8.26, 6.88, 3.54], "O96": [2.59, 3.49, 4.71], "O97": [9.1, 9.95, 7.92], "O98": [0.3, 10.55, 9.79], "O99": [7.71, 8.2, 5.74], "O100": [4.42, 7.06, 9.39], "O101": [9.05, 7.74, 1.29], "O102": [0.27, 3.23, 10.95], "O103": [1.8, 1.01, 0.75], "O104": [1.81, 4.34, 2.19], "O105": [6.94, 6.92, 10.24], "O106": [2.96, 5.63, 8.12], "O107": [7.37, 9.47, 10.03], "O108": [9.83, 1.94, 9.12], "O109": [1.49, 0.99, 7.46], "O110": [4.17, 10.64, 2.01], "O111": [4.07, 4.28, 0.65], "O112": [4.7, 4.6, 6.67]}}, "gap_in_hse06_ev": 5.51, "gap_in_r2scan_ev": 4.44, "levels": [{"charges": "0/−1", "above_valence_edge_in_hse06_ev": 4.94, "below_conduction_edge_in_hse06_ev": 0.57, "above_valence_edge_in_r2scan_ev": 4.13}, {"charges": "−1/−2", "above_valence_edge_in_hse06_ev": 5.06, "below_conduction_edge_in_hse06_ev": 0.45, "above_valence_edge_in_r2scan_ev": 4.32}, {"charges": "0/−2", "above_valence_edge_in_hse06_ev": 5.0, "below_conduction_edge_in_hse06_ev": 0.51, "above_valence_edge_in_r2scan_ev": 4.23}], "vertical_levels": [{"from_charge": "−1", "to_charge": "0", "above_valence_edge_in_hse06_ev": 2.99, "below_conduction_edge_in_hse06_ev": 2.52}, {"from_charge": "−1", "to_charge": "−2", "above_valence_edge_in_hse06_ev": 6.24, "below_conduction_edge_in_hse06_ev": -0.73, "notes_on_hse06": ["Here it lies within the conduction band."]}, {"from_charge": "−2", "to_charge": "−1", "above_valence_edge_in_hse06_ev": 3.67, "below_conduction_edge_in_hse06_ev": 1.84}], "u_by_charge_in_hse06_ev": {"−1": 0.12}, "states_in_hse06": [{"charge": "0", "unpaired_electrons": 0, "lowest_of_the_charges_tried_at_fermi_levels": "below 4.94 eV", "unpaired_electrons_tried_in_either_method": [0], "starts": {"HSE06": 1, "r²SCAN": 2}, "largest_force_ev_per_angstrom": 0.028}, {"charge": "−1", "unpaired_electrons": 1, "carriers": "bound", "lowest_of_the_charges_tried_at_fermi_levels": "above 4.94 eV and below 5.06 eV", "correction_included_in_hse06_ev": 0.14, "atoms_with_most_spin": [{"atom": "Hf33", "spin": 0.43, "bonds": "O at 1.98, O at 2.01, O at 2.06, O at 2.06, O at 2.76 Å"}, {"atom": "Al13", "spin": 0.21, "bonds": "O at 1.80, O at 1.83, O at 1.85, O at 1.87, O at 2.21 Å"}], "other_minima": [{"uncorrected_energy_over_this_in_hse06_ev": 0.56, "unpaired_electrons": 1}, {"uncorrected_energy_over_this_in_hse06_ev": 0.67, "unpaired_electrons": 1}, {"uncorrected_energy_over_this_in_hse06_ev": 0.83, "unpaired_electrons": 1}], "unpaired_electrons_tried_in_either_method": [1], "starts": {"HSE06": 6, "r²SCAN": 13}, "largest_force_ev_per_angstrom": 0.023, "relaxed_positions_of_atoms_that_moved_over_0.15_angstrom": {"Al11": [7.29, 8.16, 4.03], "Al13": [7.93, 1.27, 5.43], "Al18": [8.49, 11.69, 2.22], "Al20": [8.43, 5.46, 4.83], "Hf33": [9.86, 2.69, 3.86], "O55": [8.36, 1.47, 7.2], "O58": [10.0, 11.24, 5.8], "O59": [9.4, 4.6, 3.6], "O61": [-0.09, 8.36, 4.62], "O69": [10.64, 3.09, 5.67], "O76": [0.85, 1.59, 3.66], "O78": [8.32, 1.34, 3.6], "O81": [9.18, 2.17, 1.24], "O83": [8.56, 9.46, 3.78], "O85": [6.96, 11.16, 1.5], "O92": [1.71, 3.76, 6.98], "O95": [8.23, 6.73, 3.58], "O109": [1.45, 0.93, 7.32]}}, {"charge": "−2", "unpaired_electrons": 0, "carriers": "bound", "lowest_of_the_charges_tried_at_fermi_levels": "above 5.06 eV", "correction_included_in_hse06_ev": 0.54, "trapped_pairs": [{"what": "a pair of electrons", "mainly_on": [{"atom": "Hf33", "share": 0.32, "bonds": "O at 1.98, O at 2.03, O at 2.03, O at 2.13 Å"}, {"atom": "Al13", "share": 0.28, "bonds": "O at 1.83, O at 1.85, O at 1.88, O at 2.05 Å"}]}], "unpaired_electrons_tried_in_either_method": [0], "starts": {"HSE06": 1, "r²SCAN": 17}, "largest_force_ev_per_angstrom": 0.032, "relaxed_positions_of_atoms_that_moved_over_0.15_angstrom": {"Al11": [7.31, 8.14, 4.04], "Al13": [7.83, 1.5, 5.42], "Al18": [8.5, 11.67, 2.08], "Al20": [8.41, 5.35, 4.84], "Hf33": [9.77, 2.63, 3.96], "O55": [8.37, 1.43, 7.22], "O58": [10.31, 11.12, 5.84], "O59": [9.38, 4.54, 3.58], "O61": [-0.08, 8.31, 4.59], "O69": [10.7, 3.08, 5.71], "O76": [0.85, 1.55, 3.69], "O78": [8.37, 1.25, 3.46], "O81": [9.07, 2.1, 0.96], "O83": [8.59, 9.41, 3.77], "O85": [6.94, 11.13, 1.45], "O86": [5.15, 3.96, 3.1], "O90": [9.84, 10.64, 1.53], "O92": [1.74, 3.77, 7.0], "O95": [8.21, 6.67, 3.6], "O108": [9.93, 2.02, 8.97]}}]}